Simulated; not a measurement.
{"formula": "MgMnCu4In2", "space_group": "P4/mmm", "property": "Bader charges", "method": {"name": "r²SCAN, with Bader's analysis of the density", "program": "our DFT code", "known_error": "In our tests on over 100 crystals, our DFT code's and VASP's mean charges of an element differed by 0.01 e in the median, and by about 0.3 e at most, in perchlorates, where our DFT code's match a calculation with all the electrons."}, "notes": ["Sites are numbered by element in the order of the structure's list, and are given only where an element's atoms differ by 0.05 e or more.", "A Bader charge is not an oxidation state: in a salt it's usually smaller, and in an alloy it also counts how the atoms share the space.", "Our own script averages the atoms' charges, and gives any maximum of the density on a bond between two like atoms of a non-metal or metalloid to those atoms.", "Electrons between the atoms, as in an electride, count as an atom's unless the density has a maximum there.", "The remaining notes are on the crystal's structure and ground state.", "r²SCAN can give a metal moments that are too large, or that the real one lacks, and can choose the wrong order."], "structure": {"cell": {"a": 4.434, "c": 6.181}, "sites": [["Mg", "1a", 0, 0, 0], ["Mn", "1d", 0.5, 0.5, 0.5], ["Cu", "4i", 0, 0.5, 0.2601], ["In", "1b", 0, 0, 0.5], ["In", "1c", 0.5, 0.5, 0]], "relaxed_in": "r²SCAN", "starting_structure": "a calculated one from the Open Quantum Materials Database"}, "values": {"mean_charges_e": {"Mg": 1.59, "Mn": 0.64, "Cu": -0.54, "In": -0.04}, "charges_of_unlike_sites_e": {"In1": 0.04, "In2": -0.12}, "mean_basin_volumes_Å3": {"Mg": 5.7, "Mn": 12.7, "Cu": 16.1, "In": 19.3}}, "ground_state": {"method": "r²SCAN", "program": "our DFT code", "energy_above_hull_meV_per_atom": 46, "magnetic_order": "ferromagnetic"}, "run_times": {"this_property": ["Our DFT code, r²SCAN single point with Bader charges (8 atoms, 768 k-points, spin-polarised): 2.2 min on 4 vCPUs (Intel Xeon)."]}}